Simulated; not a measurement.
{"formula": "Ca12Al14O33", "space_group": "I-4", "property": "spontaneous polarisation and its reversal", "method": {"name": "the symmetry of the structure as r²SCAN relaxed it, within 0.03 Å", "program": "dft", "known_error": "A shallow polar well can be lost in this method, as that of SbSI, a real ferroelectric, was in our tests."}, "notes": ["The remaining notes are on the crystal's structure and ground state.", "The gap in r²SCAN is typically 20 to 30% too narrow, by our tests."], "values": {"spontaneous_polarisation_μC_per_cm2": 0}, "structure": {"cell": {"a": 12.002, "c": 11.903}, "sites": [["Ca", "4e", 0, 0, 0.3213], ["Ca", "4f", 0, 0.5, 0.5144], ["Ca", "8g", 0.1113, 0.2468, 0.1227], ["Ca", "8g", 0.1353, 0.7543, 0.6232], ["Al", "2a", 0, 0, 0], ["Al", "2c", 0, 0.5, 0.25], ["Al", "8g", 0.0165, 0.7691, 0.8566], ["Al", "8g", 0.0182, 0.7304, 0.3925], ["Al", "8g", 0.1259, 0.2504, 0.6256], ["O", "2b", 0, 0, 0.5], ["O", "8g", 0.0353, 0.192, 0.7232], ["O", "8g", 0.0373, 0.308, 0.5249], ["O", "8g", 0.058, 0.5972, 0.3411], ["O", "8g", 0.0593, 0.8932, 0.9207], ["O", "8g", 0.0675, 0.3181, 0.9364], ["O", "8g", 0.0691, 0.1938, 0.3068], ["O", "8g", 0.1473, 0.7114, 0.816], ["O", "8g", 0.1534, 0.7797, 0.4273]], "relaxed_in": "r²SCAN", "starting_structure": "a calculated one from the Materials Project"}, "ground_state": {"method": "r²SCAN", "program": "dft", "energy_above_hull_meV_per_atom": 17, "magnetic_order": "none"}, "notes_on_the_results": {"notes": ["The polar starting structure relaxes into one that isn't polar, and so has nothing to reverse.", "The remaining notes are on the crystal's structure and ground state.", "The crystal's relaxation began in space group P1 with 59 atoms in the primitive cell, and ended within 0.03 Å of the higher symmetry of space group I-4."]}}